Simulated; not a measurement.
{"step": "TiH(CH3)Cl2* + H* → Ti(CH3)Cl2* + H2*", "face": "γ-TiAl(110)", "about": "Part of a network of reactions for the thermal atomic layer deposition of TiAl on itself. The slab was cut from the crystal at rev-vdW-DF2's lattice (a = 2.808, c = 4.064 Å), and is 8.4 Å thick, with its lowest 57% of atoms held and Al outermost. Its indices are those of the usual four-atom cell, whose a is √2 times that one. In rev-vdW-DF2 it had the lowest surface energy, by only 1 to 3%, of 8 endings of 5 low-index faces that aren't polar, each in its smallest cell, at chemical potentials midway between those of the film's equilibria with its two neighbouring solids. In rev-vdW-DF2's tests of this slab with Cl, CO and an adatom, a finer k-mesh than the energies' moved an energy of adsorption by up to 0.02 eV (1.3%), a wider cell (where the site was the same) by 0.02 eV (1.4%), and more held layers by 0.09 eV (6.0%), where the percentages are of those energies' mean size. The film is taken to be this form of the crystal, though it may grow in another, or be amorphous. The clean slab has no moment in rev-vdW-DF2, but r²SCAN+rVV10 has a magnetic state that is 5 meV an atom lower, which isn't used.", "method": "Plane-wave PAW DFT in our DFT code. rev-vdW-DF2 made the structures and vibrations, from starts that learned potentials proposed, and r²SCAN+rVV10, optB88-vdW and RPBE are single points on those structures. optB88-vdW is close kin to rev-vdW-DF2, so their agreement shows little, and RPBE has no dispersion, so it binds large fragments too weakly. A star marks what is adsorbed. Each fragment is alone in its cell on a clean face, where a film that grows is crowded and rough. Energies are electronic, with no zero-point energy unless they say so. The slab is Al48Ti36, with its lowest 48 atoms held, in a cell of 1.37 nm² by 25 Å, with a dipole correction. Its k-mesh is 2×2 shifted for structures and 3×3 for energies, which are extrapolated from a Gaussian smearing of 0.2 eV. Each energy had a search for lower electronic states. rev-vdW-DF2's also tested for a magnet, and the other methods have spin only where it found one. Wavenumbers are with the slab held still, so by the reduced mass the stretch of a bond to one of its atoms is too low, by up to about half where that atom is much the lighter. Reactants and products are each at their lowest found, and apart, from runs that aren't among those timed here. For a metal complex that any cycle doses, a whole silane, H2, O2, O3 and N2O, that is only among the forms in which it lands from the gas. Atoms count as bonded within 1.22 times the sum of their covalent radii plus 0.1 Å, and hollows of different stacking aren't told apart.", "search": "The learned potential PET-MAD began 18 scans and 40 guesses with the bonds half made, and refined the lowest. Another learned potential climbed from 32 copies of the lowest tops. DFT tried 2 of the lowest paths, and a lower one may exist. Moves between sites and conformers are taken to be faster than the step. One calculator jumped between all these structures, which is the likely cause of any warning on its trajectory's energy.", "known_errors": ["Against 15 barriers of small molecules on Ru, Rh, Ir and NiAl, derived from measurements (three are those of functionals that match molecular beams, one of them RPBE), the mean absolute error was 0.41 eV (46% of the mean size) in rev-vdW-DF2, 0.50 (55%) in r²SCAN+rVV10, 0.35 (39%) in optB88-vdW and 0.16 (18%) in RPBE. On average rev-vdW-DF2 put the 7 from the gas 0.56 eV (77%) too low, the 5 splittings on the surface 0.29 eV (31%) too low and the 3 recombinations 0.28 eV (22%) too high. In rev-vdW-DF2, 29 differences between them of over 0.2 eV (0.87 on average) were 58% off, and 86% had the right sign. So rev-vdW-DF2 missed our pass mark (0.2 eV and 25%, with differences under 50% off and 85% right in sign). RPBE met it. Trends between faces are barely tested. No measured case had a halogen, a precursor or a large ligand, or was on Mo or a silicide.", "In all 26 whole reactions that were checked against tabulated enthalpies (of metal halides, carbonyls and RuO₄), all four methods put the way from the gaseous precursor to the film too far uphill, by a mean 1.6 to 1.9 eV a molecule (47% to 57% of the mean size). Their spread doesn't show this error, and how it's shared among the steps is unknown.", "A random 162 steps were searched again on PET-MAD alone, about three times as hard and from another seed. In rev-vdW-DF2 its top was over 0.1 eV lower (about 14% of a typical barrier) in 24, and that much higher in 11. Only 10 of the lower ones were converged saddles that lead to the products, and those were at most 0.5 eV lower.", "As a test of the program alone, VASP made r²SCAN+rVV10 single points on the same structures for 1099 steps of smaller fragments without spin. Its barriers differed from our DFT code's by a mean 0.004 eV (0.6% of their mean size), and by at most 0.03."], "outcome": "The top is a saddle that was converged on DFT's forces, with a negative curvature along its mode. DFT relaxations from its two sides gave the structures before and after it. Those could stop at 0.05 eV/Å, so either may be a shelf and no true minimum. It's the highest point of a path of several stages, not all of which DFT followed.", "top_above_the_reactants_eV": {"rev-vdW-DF2": 1.57, "r²SCAN+rVV10": 1.64, "optB88-vdW": 1.57, "RPBE": 1.45, "range": "0.19 eV, 12% of their mean size (0.07 eV without RPBE)"}, "reaction_energy_eV": {"rev-vdW-DF2": 1.09, "r²SCAN+rVV10": 1.26, "optB88-vdW": 1.08, "RPBE": 0.81, "range": "0.45 eV, 42% of their mean size (0.18 eV without RPBE)", "signs": "agree"}, "rates": {"about": "By transition-state theory, at kT/h over the highest in free energy of the top and the two sides, with no tunnelling, diffusion or count of equivalent paths. Where two fragments meet, a constant is per site, and is to be multiplied by both coverages. The adsorbate's atoms vibrate harmonically on a rigid slab, with imaginary modes and those under 50 cm⁻¹ raised to that, which understates the entropy of what is loosely bound.", "°C": [200, 300, 400], "forward": {"rev-vdW-DF2_zero_point_change_to_the_top_eV": -0.07, "rev-vdW-DF2_prefactor_over_the_top_at_300_°C_per_s": "2.2e+13", "log10_rate_constant_per_s": {"rev-vdW-DF2": [-2.7, 0.2, 2.2], "r²SCAN+rVV10": [-3.4, -0.4, 1.7], "optB88-vdW": [-2.6, 0.2, 2.3], "RPBE": [-1.4, 1.2, 3.1], "range": [2.0, 1.6, 1.4], "range_without_RPBE": [0.8, 0.6, 0.6]}}, "backward": {"rev-vdW-DF2_zero_point_change_to_the_top_eV": 0.01, "rev-vdW-DF2_prefactor_over_the_top_at_300_°C_per_s": "1.2e+10", "log10_rate_constant_per_s": {"rev-vdW-DF2": [5.1, 5.8, 6.3], "r²SCAN+rVV10": [6.1, 6.7, 7.1], "optB88-vdW": [5.0, 5.7, 6.3], "RPBE": [3.3, 4.4, 5.1], "range": [2.8, 2.3, 2.0], "range_without_RPBE": [1.1, 1.0, 0.8]}}}, "in_rev-vdW-DF2": {"apart": {"TiH(CH3)Cl2*": "Ti to 4 Al and 1 Ti; C to 1 Al; Cl to 1 Al (×2); H to 1 Al", "H*": "H to 1 Al and 2 Ti", "Ti(CH3)Cl2*": "Ti to 4 Al and 1 Ti; C to 1 Al; Cl to 1 Al (×2)", "H2*": "no bond to the slab"}, "along_the_path": {"before": {"eV_against_the_top_on_the_structures_mesh": -0.01, "parting_Ti1–H8_Å": 1.82, "forming_H8–H9_Å": 1.56, "bonded": "Ti to 4 Al and 1 Ti; C to 1 Al; Cl to 1 Al (×2); H to 1 Al"}, "top": {"eV_against_the_top_on_the_structures_mesh": 0.0, "parting_Ti1–H8_Å": 1.82, "forming_H8–H9_Å": 1.31, "bonded": "Ti to 4 Al and 1 Ti; C to 1 Al; Cl to 1 Al (×2); H to 1 Al"}, "after": {"eV_against_the_top_on_the_structures_mesh": -0.28, "parting_Ti1–H8_Å": 2.15, "forming_H8–H9_Å": 0.79, "bonded": "Ti to 4 Al and 1 Ti; C to 1 Al; Cl to 1 Al (×2)"}}, "at_the_top": {"bonds_to_the_slab_Å": {"Ti1–Al(s)": [2.76, 2.77, 2.98, 3.06], "Ti1–Ti(s)": [2.88], "C2–Al(s)": [2.12], "Cl6–Al(s)": [2.33], "Cl7–Al(s)": [2.31], "H8–Al(s)": [1.81]}, "own_bonds_Å": {"Ti1–C2": 2.36, "C2–H3": 1.1, "C2–H4": 1.11, "C2–H5": 1.11, "Ti1–Cl6": 2.54, "Ti1–Cl7": 2.49, "Ti1–H8": 1.82, "Ti1–H9": 1.74}, "bader_charge_e": -1.74, "bader_charges_e": {"Ti1": 1.34, "C2": -0.75, "H3": 0.01, "H4": 0.03, "H5": 0.02, "Cl6": -0.79, "Cl7": -0.77, "H8": -0.55, "H9": -0.28}, "work_function_eV": {"clean": 4.29, "with_it": 4.68}, "d_band_centre_of_the_bonded_atoms_when_clean_eV": 1.13, "largest_move_of_a_slab_atom_Å": 0.19, "wavenumbers_cm-1": "452i 62 86 96 135 142 162 173 204 234 247 262 303 390 511 589 606 631 897 1196 1332 1369 1387 1546 2874 2922 3006", "structure_Å": "Ti1 0.00 0.00 1.61; C2 -1.77 1.42 2.27; H3 -1.39 2.42 2.50; H4 -1.50 0.77 3.13; H5 -2.88 1.46 2.32; Cl6 -1.58 -1.81 2.41; Cl7 1.75 -1.57 2.44; H8 1.39 1.15 1.83; H9 0.66 0.96 2.90; Ti(s) -0.06 -0.23 -1.26; Al(s) 2.00 -1.65 0.14; Al(s) -2.11 -1.67 0.14; Al(s) 2.01 1.18 0.12; Al(s) -2.07 1.17 0.19"}}, "doubts": ["Some of these results are doubtful; see the notes after them."], "notes_on_the_results": {"doubts": ["Ti(CH3)Cl2* has a moment, but r²SCAN+rVV10 would make the whole slab a magnet. So that method ran without spin, and its energy includes rev-vdW-DF2's change with spin, of -0.01 eV.", "Ti(CH3)Cl2* has a moment in RPBE that differs from rev-vdW-DF2's by over 2 μB, so that energy may include the slab's own magnetism."]}, "run_times": ["a search for a fragment's poses with the learned potential PET-MAD (92 atoms): 980 s on 16 vCPUs (Intel Xeon).", "a search for a step's saddles with the learned potential PET-MAD (93 atoms): 2,033 s on 16 vCPUs (Intel Xeon).", "rev-vdW-DF2 search for a saddle and its ends in our DFT code, with the learned potential PET-MAD choosing the steps, 2 runs (93 atoms): 647 to 1,236 s each on 16 vCPUs (AMD EPYC, Intel Xeon).", "rev-vdW-DF2 relaxation of a slab in our DFT code (84 atoms): 24 s on 16 vCPUs (AMD EPYC).", "rev-vdW-DF2 single point on a slab in our DFT code, with a search for lower electronic states, 3 runs (84 to 93 atoms): 22 to 443 s each on 16 vCPUs (AMD EPYC, Intel Xeon).", "r²SCAN+rVV10 single point on a slab in our DFT code, with a search for lower electronic states, 2 runs (84 to 93 atoms): 85 to 216 s each on 16 vCPUs (AMD EPYC, Intel Xeon).", "optB88-vdW single point on a slab in our DFT code, with a search for lower electronic states, 2 runs (84 to 93 atoms): 35 to 149 s each on 16 vCPUs (AMD EPYC, Intel Xeon).", "RPBE single point on a slab in our DFT code, with a search for lower electronic states, 2 runs (84 to 93 atoms): 26 to 37 s each on 16 vCPUs (AMD EPYC).", "searches for saddles and their ends with a learned potential, and not DFT (93 atoms): 9 s on one shared H100.", "rev-vdW-DF2 force constants of an adsorbate by finite differences in our DFT code, 2 runs (93 atoms): 365 to 621 s each on 16 vCPUs (AMD EPYC, Intel Xeon)."]}